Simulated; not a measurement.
{"formula": "NaCaSiO3(OH)", "space_group": "P2_1", "property": "relaxed structure and formation energy", "method": {"name": "r²SCAN", "program": "dft", "known_error": "On oxides and halides in our tests, it missed measured formation enthalpies by 0.07 eV per atom and volumes by 1% on average. Its competing phases and elements may have used any of our builds. Put on one zero, their energies agreed within 0.13 meV per atom in nine of ten, but about one magnetic run in fifty ended in another state."}, "notes": ["A learned potential took the relaxation's first steps, and DFT finished it. No distortion of lower symmetry was looked for, except any that an order of spins or orbitals brings, so the crystal may be unstable against one.", "The hull is built from a list of measured and predicted phases of these elements, in the same method. Most of those were relaxed by a learned potential and then loosely by DFT, which in a few left the potential's cell as it was.", "A label such as O1 counts that element's sites, in the structure's order.", "Our list of phases has no other structure of this formula, so none was compared.", "The gap in r²SCAN is typically 20 to 30% too narrow, by our tests."], "structure": {"cell": {"a": 5.4, "b": 7.033, "c": 5.453, "beta": 116.46}, "sites": [["Na", "2a", 0.1376, 0, 0.2572], ["Ca", "2a", 0.504, 0.2516, -0.007], ["H", "2a", 0.4603, 0.268, 0.4639], ["Si", "2a", 0.1566, 0.5116, 0.3737], ["O", "2a", 0.1755, 0.0024, 0.802], ["O", "2a", 0.2651, 0.5047, 0.7032], ["O", "2a", 0.2885, 0.6928, 0.2884], ["O", "2a", 0.2888, 0.315, 0.2948]], "relaxed_in": "r²SCAN", "before_relaxation": {"source": "a measured one from the Crystallography Open Database", "space_group": "P2_1", "cell": {"a": 5.392, "b": 7.05, "c": 5.469, "beta": 116.6}, "sites": [["Na", "2a", 0.1396, 0, 0.2616], ["Ca", "2a", 0.4991, 0.244, 0.006], ["H", "2a", 0.4654, 0.261, 0.4768], ["Si", "2a", 0.1596, 0.4966, 0.373], ["O", "2a", 0.1712, 0.002, 0.8002], ["O", "2a", 0.2648, 0.5026, 0.7005], ["O", "2a", 0.2887, 0.6888, 0.3013], ["O", "2a", 0.2926, 0.3144, 0.2855]]}}, "values": {"formation_energy_eV_per_atom": -2.628, "energy_above_hull_meV_per_atom": 0, "cohesive_energy_eV_per_atom": 5.32, "band_gap_eV": 5.24, "gap_is_direct": true, "least_direct_gap_eV": 5.24, "density_g_per_cm3": 2.8, "volume_Å3_per_atom": 11.59, "magnetic_order": "none", "dimensions_of_bonding": 3, "is_polar": true, "nearest_neighbours_Å": {"H–O": 1.03, "Si–O": 1.61, "Na–O": 2.28, "Ca–O": 2.31}, "neighbours": {"Na": "5 O at 2.28 to 2.89 Å [3 more O at 3.14 Å]", "Ca": "6 O at 2.31 to 2.44 Å [CaO₆ octahedron, angles 80 to 101°]", "H": "1 O at 1.03 Å, facing 1 O at 1.52 Å (O–H···O 178°)", "Si": "4 O at 1.61 to 1.70 Å [SiO₄ tetrahedron, angles 106 to 114°]", "O1": "1 Si at 1.61 Å, 2 Ca at 2.37 and 2.38 Å and 2 Na at 2.58 and 2.89 Å", "O2": "1 Si at 1.62 Å, 1 Na at 2.28 Å and 2 Ca at 2.34 and 2.35 Å", "O3": "1 H at 1.52 Å (bonded to another atom), 1 Si at 1.63 Å, 1 Na at 2.29 Å and 1 Ca at 2.31 Å", "O4": "1 H at 1.03 Å, 1 Si at 1.70 Å, 1 Na at 2.34 Å and 1 Ca at 2.44 Å"}, "shortest_distances_of_other_pairs_Å": {"Na–Si": 3.07, "Na–Ca": 3.32, "Ca–Ca": 3.52, "Ca–Si": 3.53}, "lowest_mixture_of_other_formulas": [{"formula": "Na2Ca3Si3O10", "space_group": "C2/c", "share_of_atoms": 0.592, "formation_energy_eV_per_atom": -3.067, "structure_is_from": "the Materials Project"}, {"formula": "Na3SiO3(OH)·5H2O", "space_group": "Pbca", "share_of_atoms": 0.158, "formation_energy_eV_per_atom": -1.49, "structure_is_from": "the Materials Project"}, {"formula": "Ca(OH)2", "space_group": "P-3m1", "share_of_atoms": 0.132, "formation_energy_eV_per_atom": -2.018, "structure_is_from": "the Materials Project"}, {"formula": "Na2SiO3", "space_group": "Cmc2_1", "share_of_atoms": 0.118, "formation_energy_eV_per_atom": -2.555, "structure_is_from": "the Materials Project"}], "energy_above_that_mixture_meV_per_atom": -8}, "measured": ["Measured at an unlisted temperature: a = 5.392 Å, b = 7.050 Å, c = 5.469 Å and β = 116.60° (Kenyon and Weller, Microporous and Mesoporous Materials 59, 185, 2003; COD 1533879). The relaxed volume is 0.3% smaller. In the measured cell, the relaxed fractional coordinates put every atom within 0.09 Å of its measured place.", "Measured: volume 11.62 Å³/atom (diffraction)."], "notes_on_the_results": {"notes": ["Through its 5 O, Na shares edges with 2 Ca and 1 Si, and corners with 2 Na (Na–O–Na 172°), 4 Ca and 3 Si. Through its 6 O, Ca shares edges with 2 Na and 2 Ca, and corners with 4 Na and 6 Si. Through its 4 O, Si shares an edge with 1 Na, and corners with 3 Na and 6 Ca.", "The formation energy is relative to bcc Na, fcc Ca, H₂ molecules, diamond Si and O₂ molecules.", "The relaxed crystal is itself among the listed phases, one from the Materials Project, and the Materials Project or the COD lists a sample in its space group.", "No moments survive from a start with parallel spins.", "The band gap is direct, at Γ."]}, "run_times": {"relaxation_and_ground_state": ["r²SCAN single point, 2 runs (16 atoms): 18 s (48 k-points, spin-polarised) and 27 s (192 k-points) on 4 vCPUs (AMD EPYC).", "r²SCAN relaxation (16 atoms, 48 k-points, 6 steps): 9 s on 16 vCPUs (AMD EPYC).", "r²SCAN single point with band energies (16 atoms, 48 k-points, bands at 123 k-points): 12 s on 16 vCPUs (AMD EPYC).", "r²SCAN single point with band energies (16 atoms, 48 k-points, bands at 5 k-points): 11 s on 4 vCPUs (AMD EPYC).", "Together these used 9.3 vCPU-minutes."]}}